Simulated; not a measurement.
{"formula": "Rb3Nd2TbTe6", "space_group": "C2/m", "property": "effective masses", "method": {"name": "r²SCAN+rVV10 without spin–orbit coupling or phonons, as the bare bands' conductivity masses, averaged over each edge's carriers at 300 K", "program": "Our DFT code and BoltzTraP2 26.3.1", "known_error": "We have no test with 4f electrons in the core, and in our tests against HSE06 with spin–orbit coupling, r²SCAN's mean masses were 8% off for the electrons of 12 semiconductors and 13% off for the holes of nine, which were mostly too light."}, "notes": ["A carrier's mass is the harmonic mean over directions.", "The distance to the next band is the least at one k-point, among the states within 0.1 eV of the edge.", "Spin–orbit coupling on its heavy atoms can change the masses markedly.", "Real 4f levels, which are left out, can lie within the gap, and then take the place of a band edge.", "Coordinates of k are in the reciprocal axes of the conventional cell.", "The remaining notes are on the crystal's structure and ground state.", "Nd and Tb are calculated as trivalent, with their 4f electrons held in the core, so those moments and levels are left out. Their PAW files are pslibrary's, regenerated with an added f projector that was set by agreement with VASP.", "The ground state leaves out spin–orbit coupling, which may narrow its gap.", "The gap in r²SCAN+rVV10 is typically 20 to 30% too narrow, by our tests."], "values": {"electron_mass_mₑ": 0.49, "electron_masses_by_direction_mₑ": {"along b": 0.43, "along a": 0.43, "normal to the ab plane": 0.72}, "electron_density_of_states_mass_mₑ": 1.3, "effective_density_of_conduction_states_at_300_K_per_cm3": 3.8e+19, "conduction_bottom_at": "zone-boundary point k = (0, 1, 0)", "distance_to_the_next_conduction_band_eV": 0.2, "hole_mass_mₑ": 0.54, "hole_masses_by_direction_mₑ": {"along b": 0.39, "along a": 0.39, "normal to the ab plane": 2.4}, "hole_density_of_states_mass_mₑ": 1.1, "effective_density_of_valence_states_at_300_K_per_cm3": 2.7e+19, "valence_top_at": "Γ", "distance_to_the_next_valence_band_eV": 0.0}, "structure": {"cell": {"a": 7.916, "b": 13.712, "c": 8.849, "beta": 107.36}, "sites": [["Rb", "2a", 0, 0, 0], ["Rb", "4g", 0, 0.3311, 0], ["Nd", "4h", 0, 0.1664, 0.5], ["Tb", "2d", 0, 0.5, 0.5], ["Te", "4i", 0.2424, 0, 0.7069], ["Te", "8j", 0.2319, 0.3366, 0.7059]], "relaxed_in": "r²SCAN+rVV10", "starting_structure": "a calculated one from the Alexandria database"}, "ground_state": {"method": "r²SCAN+rVV10", "program": "our DFT code", "energy_above_hull_meV_per_atom": 0, "magnetic_order_without_4f_moments": "none"}, "notes_on_the_results": {"notes": ["Two bands meet at the valence top, to within 5 meV."]}, "run_times": {"this_property": ["Our DFT code, r²SCAN+rVV10 single point with band energies, 6 runs (12 atoms, 3×3×3 k-mesh): from 14 s (bands at 38 k-points) to 67 s (bands at 261 k-points) on 16 vCPUs (Intel Xeon), summing to 3.8 min.", "BoltzTraP2, band interpolation and Boltzmann transport (12 atoms, 6 bands, 779 irreducible k-points): 24 s on 4 vCPUs (AMD EPYC).", "Together these used 62 vCPU-minutes."]}}